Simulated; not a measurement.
{"formula": "SrCaCr2O8", "space_group": "I-4m2", "property": "Seebeck coefficient against doping and temperature", "of": {"carriers": "holes"}, "method": {"name": "Boltzmann equation at a constant relaxation time, on HSE06's bands with spin–orbit coupling, as our own script fitted them to its levels and r²SCAN's", "program": "The DFT code and BoltzTraP2 26.3.1", "known_error": "In our only tests with gaps over 1 eV in r²SCAN, on three oxides and TiCoSb, whose gaps reach 2.2 eV, it fell short of all 14 measured coefficients, typically by a third."}, "notes": ["BoltzTraP2 interpolated the bands from 77 k-points that symmetry leaves distinct, and misses further points near the edges by about 1 meV.", "Each mass is that of one parabolic band with as many holes and the same conductivity or Seebeck coefficient.", "The values without an axis are for grains of all orientations side by side.", "While one sign of carrier conducts, the coefficient depends on how the relaxation time changes with energy, and not on its length. The second set of values has scattering in proportion to the density of states, which in doped crystals missed measurements by more, nearly always falling short, and sometimes had the wrong sign.", "Doping only moves the Fermi level in the static crystal's bands, which is crude at 10²¹ per cm³. Phonon drag and polarons are left out, and whether the crystal can be so doped or so heated isn't calculated.", "The remaining notes are on the crystal's structure and ground state.", "In a chromate or an alkali metal's vanadate, the gap in r²SCAN can be too wide, as four were by 15 to 23% in our tests."], "caution": "Some of these results are doubtful; see the notes after them.", "values": {"net_doping_per_cm3": [1e+18, 1e+19, 1e+20, 1e+21], "seebeck_coefficient_microvolt_per_K": {"300 K": [740, 542, 347, 176], "600 K": [850, 652, 454, 262], "900 K": [888, 690, 492, 294]}, "seebeck_coefficient_with_scattering_by_density_of_states_microvolt_per_K": {"300 K": [668, 470, 274, 101], "600 K": [777, 579, 382, 197], "900 K": [839, 641, 444, 251]}, "seebeck_coefficient_by_axis_microvolt_per_K": {"a": {"300 K": [732, 534, 338, 167], "600 K": [842, 644, 446, 255], "900 K": [882, 684, 486, 289]}, "c": {"300 K": [783, 585, 389, 210], "600 K": [879, 681, 483, 286], "900 K": [906, 708, 510, 310]}}, "conductivity_over_relaxation_time_1e18_per_ohm_m_s": {"300 K": [0.0056, 0.056, 0.56, 5.5], "600 K": [0.0053, 0.052, 0.52, 5.2], "900 K": [0.0048, 0.048, 0.47, 4.7]}, "conductivity_over_relaxation_time_by_axis_1e18_per_ohm_m_s": {"a": {"300 K": [0.007, 0.07, 0.69, 6.5], "600 K": [0.0061, 0.06, 0.6, 5.9], "900 K": [0.0053, 0.053, 0.53, 5.2]}, "c": {"300 K": [0.0029, 0.029, 0.29, 3.3], "600 K": [0.0037, 0.037, 0.37, 3.8], "900 K": [0.0037, 0.037, 0.37, 3.7]}}, "fermi_level_below_the_valence_band_top_eV": {"300 K": [-0.15, -0.09, -0.03, 0.04], "600 K": [-0.37, -0.25, -0.13, 0.0], "900 K": [-0.61, -0.44, -0.26, -0.07]}, "conductivity_mass_in_electron_masses": {"300 K": [5.0, 5.0, 5.1, 5.2], "600 K": [5.4, 5.4, 5.4, 5.4], "900 K": [5.9, 5.9, 5.9, 6.0]}, "seebeck_mass_in_electron_masses": {"300 K": [6.8, 6.8, 6.9, 7.7], "600 K": [7.9, 7.9, 8.0, 8.1], "900 K": [7.1, 7.1, 7.1, 7.0]}, "highest_power_factor_over_relaxation_time_1e10_W_per_m_K2_s": {"300 K": 17, "600 K": 36, "900 K": 41}, "doping_at_that_power_factor_per_cm3": {"300 K": 1e+21, "600 K": 1e+21, "900 K": 1e+21}, "seebeck_coefficient_at_that_power_factor_microvolt_per_K": {"300 K": 176, "600 K": 262, "900 K": 294}, "gap_of_these_bands_eV": 3.79}, "structure": {"cell": {"a": 7.393, "c": 6.391}, "sites": [["Sr", "2a", 0, 0, 0], ["Ca", "2c", 0, 0.5, 0.25], ["Cr", "2b", 0, 0, 0.5], ["Cr", "2d", 0, 0.5, 0.75], ["O", "8i", 0.1786, 0, 0.653], ["O", "8i", 0.3262, 0, 0.0911]], "relaxed_in": "r²SCAN", "starting_structure": "a calculated one from the Alexandria database"}, "ground_state": {"method": "r²SCAN", "program": "dft", "energy_above_hull_meV_per_atom": 16, "magnetic_order": "none"}, "notes_on_the_results": {"notes": ["The holes are so heavy that they may hop rather than move in bands, which the calculation assumes.", "The bands are r²SCAN's, corrected by a fit to HSE06's own levels at 38 k-points. Near the edges the fit misses a point that is left out of it by about 1 meV, on average.", "The bands have a gap of 3.79 eV, against a gap of 2.68 eV in r²SCAN with spin–orbit coupling.", "Within 0.3 eV of their top, the valence bands have maxima at Γ (one valley), at a point near k = (0, 0, 0.38) (2 valleys, 0.10 eV lower), at a point near k = (0, 0, 0.38) (2 valleys, 0.12 eV lower) and at a point near k = (0.5, 0.5, 0.31) (4 valleys, in one spin–orbit branch, 0.29 eV lower). Here k is in the reciprocal axes of the conventional cell. Valleys with a barrier of under 15 meV between them count as one. Where the coupling parts the spins, a valley that is named for a point may lie beside it.", "The highest power factor is sought among the dopings of 10¹⁷ to 10²¹ per cm³ that give the coefficient the carriers' own sign, and leave the Fermi level within 0.5 eV of the gap. At 300, 600 and 900 K it is still rising at one of those limits."]}, "run_times": {"this_property": ["r²SCAN+SOC single point with band energies, 2 runs (12 atoms, 45 k-points): 12 s (bands at 30 k-points) and 22 s (bands at 71 k-points) on 16 vCPUs (AMD EPYC).", "r²SCAN+SOC single point with band energies (12 atoms, 45 k-points, bands at 6 k-points): 31 s on 4 vCPUs (Intel Xeon).", "Gaussian-process model of a hybrid's correction to the bands, 3 runs: 1 to 2 s each on 4 vCPUs (Intel Xeon), summing to 4 s.", "HSE06+SOC single point with band energies, 2 runs (12 atoms, 3×3×3 k-mesh, light settings): 83 s (bands at 14 k-points) and 1.9 min (bands at 18 k-points) on 16 vCPUs (AMD EPYC).", "BoltzTraP2, band interpolation and Boltzmann transport (12 atoms, 24 bands, 77 irreducible k-points): 10 s on 4 vCPUs (AMD EPYC).", "BoltzTraP2, band interpolation and search for valleys (12 atoms, 24 bands, 77 irreducible k-points): 3 s on 4 vCPUs (AMD EPYC).", "Together these used 65 vCPU-minutes."]}}